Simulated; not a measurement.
{"series": "Ions by the loss of Cl from TaH₃₋ₙClₙ, in the gas", "what_changes": "the number of H ligands that Cl replaces, n", "about": "These values are gathered from the members' own records, and the series may have further members that aren't given here. A pair of members is compared in the methods that have both. The methods disagree on it if two put it in opposite orders, each by more than any stated margin, and it's otherwise too close to tell if one is within that margin. Signs are counted likewise. A percentage is null where the mean size is within the margin. Agreement between methods doesn't show that they're right.", "quantities": [{"quantity": "the threshold at 0 K of dissociative attachment, with the electron on what is lost, in eV", "methods_and_checks": ["A threshold is the least energy that an electron has to bring for the parts at rest, with no barrier or resonance calculated, and a negative one means that the step gives out energy. Single points in PySCF, in a triple-zeta basis with diffuse functions (quadruple zeta for CCSD(T)), on ωB97X-D3(BJ) structures, with a shared spin–orbit shift and, unless the value is vertical, zero-point energy. A member may never have been made. Each ion has the lowest form that any start reached. Other isomers weren't searched for, and may lie lower. Thresholds of attachment aren't checked against measurements."], "members": [{"member": "e⁻ + TaH2Cl → TaH2 + Cl⁻", "note": "The doublet of TaH2 lies too close to its quartet to be sure of its spin.", "ωB97M-V": 1.68, "PBE0-D3(BJ)": 1.67, "r²SCAN-D4": 1.7, "B2GP-PLYP-D3(BJ)": 1.8, "CCSD(T)": 1.73}, {"member": "e⁻ + TaHCl2 → TaHCl + Cl⁻", "note": "The doublet of TaHCl lies too close to its quartet to be sure of its spin.", "ωB97M-V": 1.71, "PBE0-D3(BJ)": 1.72, "r²SCAN-D4": 1.76, "B2GP-PLYP-D3(BJ)": 1.82, "CCSD(T)": 1.75}, {"member": "e⁻ + TaCl3 → TaCl2 + Cl⁻", "note": "The methods disagree on the spin of TaCl3: the triplet is lower in PBE0-D3(BJ), by up to 0.03 eV. The relaxed TaCl3 is taken as the singlet in every method. The methods disagree on the spin of TaCl2: the doublet is lower in ωB97M-V, by up to 0.03 eV. The relaxed TaCl2 is taken as the quartet in every method. Its own record has more doubts.", "ωB97M-V": 1.38, "PBE0-D3(BJ)": 1.23, "r²SCAN-D4": 1.34, "B2GP-PLYP-D3(BJ)": 1.36, "CCSD(T)": 1.27}], "agreement": {"margin": 0.05, "all methods": {"on_each_member's_sign": {"agree": 3, "disagree": 0}, "on_each_pair's_order": {"agree": 2, "disagree": 0, "too_close_to_tell": 1}}, "PBE0-D3(BJ) against ωB97M-V": {"on_each_member's_sign": {"agree": 3, "disagree": 0}, "on_each_pair's_order": {"agree": 2, "disagree": 0, "too_close_to_tell": 1}, "mean_difference": -0.05, "mean_absolute_difference_as_percent_of_the_mean_size": 3.6, "mean_absolute_difference_in_changes_between_members_as_percent_of_their_mean_size": 48.5}, "r²SCAN-D4 against ωB97M-V": {"on_each_member's_sign": {"agree": 3, "disagree": 0}, "on_each_pair's_order": {"agree": 2, "disagree": 0, "too_close_to_tell": 1}, "mean_difference": 0.01, "mean_absolute_difference_as_percent_of_the_mean_size": 2.3, "mean_absolute_difference_in_changes_between_members_as_percent_of_their_mean_size": 27.3}, "B2GP-PLYP-D3(BJ) against ωB97M-V": {"on_each_member's_sign": {"agree": 3, "disagree": 0}, "on_each_pair's_order": {"agree": 2, "disagree": 0, "too_close_to_tell": 1}, "mean_difference": 0.07, "mean_absolute_difference_as_percent_of_the_mean_size": 5.2, "mean_absolute_difference_in_changes_between_members_as_percent_of_their_mean_size": 42.4}, "CCSD(T) against ωB97M-V": {"on_each_member's_sign": {"agree": 3, "disagree": 0}, "on_each_pair's_order": {"agree": 2, "disagree": 0, "too_close_to_tell": 1}, "mean_difference": -0.00667, "mean_absolute_difference_as_percent_of_the_mean_size": 4.2, "mean_absolute_difference_in_changes_between_members_as_percent_of_their_mean_size": 48.5}}}, {"quantity": "the threshold at 0 K of dissociative ionisation, in eV", "methods_and_checks": ["A threshold is the least energy that an electron has to bring for the parts at rest, with no barrier or resonance calculated, and a negative one means that the step gives out energy. Single points in PySCF, in a triple-zeta basis with diffuse functions (quadruple zeta for CCSD(T)), on ωB97X-D3(BJ) structures, with a shared spin–orbit shift and, unless the value is vertical, zero-point energy. A member may never have been made. Each ion has the lowest form that any start reached. Other isomers weren't searched for, and may lie lower. The check that follows covers only the members that are marked as within it. On 16 measured thresholds of dissociative ionisation (of halomethanes, three hydrides and three carbonyls), ωB97M-V is off by a mean of 0.25 eV (2.1%), which passes the limit of 3% that was set beforehand, as do its trends."], "members": [{"member": "e⁻ + TaH2Cl → TaH2⁺ + Cl + 2 e⁻", "ωB97M-V": 12.61, "PBE0-D3(BJ)": 12.65, "r²SCAN-D4": 12.75, "B2GP-PLYP-D3(BJ)": 12.6, "CCSD(T)": 12.6}, {"member": "e⁻ + TaHCl2 → TaHCl⁺ + Cl + 2 e⁻", "ωB97M-V": 12.74, "PBE0-D3(BJ)": 12.72, "r²SCAN-D4": 12.79, "B2GP-PLYP-D3(BJ)": 12.73, "CCSD(T)": 12.75}, {"member": "e⁻ + TaCl3 → TaCl2⁺ + Cl + 2 e⁻", "note": "The methods disagree on the spin of TaCl3: the triplet is lower in PBE0-D3(BJ), by up to 0.03 eV. The relaxed TaCl3 is taken as the singlet in every method. In ωB97M-V, TaCl3 is a mixture of spins (⟨S²⟩ is 0.43, against 0.00 for a pure singlet), and no energy is corrected for that.", "ωB97M-V": 12.68, "PBE0-D3(BJ)": 12.51, "r²SCAN-D4": 12.61, "B2GP-PLYP-D3(BJ)": 12.58, "CCSD(T)": 12.61}], "agreement": {"margin": 0.05, "all methods": {"on_each_member's_sign": {"agree": 3, "disagree": 0}, "on_each_pair's_order": {"agree": 1, "disagree": 1, "too_close_to_tell": 1}}, "PBE0-D3(BJ) against ωB97M-V": {"on_each_member's_sign": {"agree": 3, "disagree": 0}, "on_each_pair's_order": {"agree": 2, "disagree": 1}, "mean_difference": -0.05, "mean_absolute_difference_as_percent_of_the_mean_size": 0.6, "mean_absolute_difference_in_changes_between_members_as_percent_of_their_mean_size": 161.5}, "r²SCAN-D4 against ωB97M-V": {"on_each_member's_sign": {"agree": 3, "disagree": 0}, "on_each_pair's_order": {"agree": 1, "disagree": 1, "too_close_to_tell": 1}, "mean_difference": 0.04, "mean_absolute_difference_as_percent_of_the_mean_size": 0.7, "mean_absolute_difference_in_changes_between_members_as_percent_of_their_mean_size": 161.5}, "B2GP-PLYP-D3(BJ) against ωB97M-V": {"on_each_member's_sign": {"agree": 3, "disagree": 0}, "on_each_pair's_order": {"agree": 2, "disagree": 0, "too_close_to_tell": 1}, "mean_difference": -0.04, "mean_absolute_difference_as_percent_of_the_mean_size": 0.3, "mean_absolute_difference_in_changes_between_members_as_percent_of_their_mean_size": 69.2}, "CCSD(T) against ωB97M-V": {"on_each_member's_sign": {"agree": 3, "disagree": 0}, "on_each_pair's_order": {"agree": 2, "disagree": 0, "too_close_to_tell": 1}, "mean_difference": -0.0233, "mean_absolute_difference_as_percent_of_the_mean_size": 0.2, "mean_absolute_difference_in_changes_between_members_as_percent_of_their_mean_size": 61.5}}}, {"quantity": "the threshold at 0 K of dissociative attachment, with the electron on what remains, in eV", "methods_and_checks": ["A threshold is the least energy that an electron has to bring for the parts at rest, with no barrier or resonance calculated, and a negative one means that the step gives out energy. Single points in PySCF, in a triple-zeta basis with diffuse functions (quadruple zeta for CCSD(T)), on ωB97X-D3(BJ) structures, with a shared spin–orbit shift and, unless the value is vertical, zero-point energy. A member may never have been made. Each ion has the lowest form that any start reached. Other isomers weren't searched for, and may lie lower. Thresholds of attachment aren't checked against measurements."], "members": [{"member": "e⁻ + TaH2Cl → TaH2⁻ + Cl", "note": "The methods disagree on the spin of TaH2⁻: the quintet is lower in PBE0-D3(BJ) and r²SCAN-D4, by up to 0.20 eV. The relaxed TaH2⁻ is taken as the triplet in every method. In the reference determinant of B2GP-PLYP-D3(BJ), TaH2⁻ is a mixture of spins (⟨S²⟩ is 2.36, against 2.00 for a pure triplet), which makes B2GP-PLYP-D3(BJ) less sure.", "ωB97M-V": 4.36, "PBE0-D3(BJ)": 4.39, "r²SCAN-D4": 4.5, "B2GP-PLYP-D3(BJ)": 4.49, "CCSD(T)": 4.19}, {"member": "e⁻ + TaHCl2 → TaHCl⁻ + Cl", "note": "The methods disagree on the spin of TaHCl⁻: the quintet is lower in PBE0-D3(BJ) and r²SCAN-D4, by up to 0.13 eV. The relaxed TaHCl⁻ is taken as the triplet in every method.", "ωB97M-V": 3.82, "PBE0-D3(BJ)": 4.06, "r²SCAN-D4": 4.24, "B2GP-PLYP-D3(BJ)": 3.94, "CCSD(T)": 3.81}, {"member": "e⁻ + TaCl3 → TaCl2⁻ + Cl", "note": "The methods disagree on the spin of TaCl3: the triplet is lower in PBE0-D3(BJ), by up to 0.03 eV. The relaxed TaCl3 is taken as the singlet in every method. The methods disagree on the spin of TaCl2⁻: the singlet is lower in r²SCAN-D4, by up to 0.10 eV. The relaxed TaCl2⁻ is taken as the triplet in every method. Its own record has more doubts.", "ωB97M-V": 3.26, "PBE0-D3(BJ)": 3.41, "r²SCAN-D4": 3.71, "B2GP-PLYP-D3(BJ)": 3.31, "CCSD(T)": 3.17}], "agreement": {"margin": 0.05, "all methods": {"on_each_member's_sign": {"agree": 3, "disagree": 0}, "on_each_pair's_order": {"agree": 3, "disagree": 0}}, "PBE0-D3(BJ) against ωB97M-V": {"on_each_member's_sign": {"agree": 3, "disagree": 0}, "on_each_pair's_order": {"agree": 3, "disagree": 0}, "mean_difference": 0.14, "mean_absolute_difference_as_percent_of_the_mean_size": 3.7, "mean_absolute_difference_in_changes_between_members_as_percent_of_their_mean_size": 19.1}, "r²SCAN-D4 against ωB97M-V": {"on_each_member's_sign": {"agree": 3, "disagree": 0}, "on_each_pair's_order": {"agree": 3, "disagree": 0}, "mean_difference": 0.337, "mean_absolute_difference_as_percent_of_the_mean_size": 8.8, "mean_absolute_difference_in_changes_between_members_as_percent_of_their_mean_size": 28.2}, "B2GP-PLYP-D3(BJ) against ωB97M-V": {"on_each_member's_sign": {"agree": 3, "disagree": 0}, "on_each_pair's_order": {"agree": 3, "disagree": 0}, "mean_difference": 0.1, "mean_absolute_difference_as_percent_of_the_mean_size": 2.6, "mean_absolute_difference_in_changes_between_members_as_percent_of_their_mean_size": 7.3}, "CCSD(T) against ωB97M-V": {"on_each_member's_sign": {"agree": 3, "disagree": 0}, "on_each_pair's_order": {"agree": 3, "disagree": 0}, "mean_difference": -0.09, "mean_absolute_difference_as_percent_of_the_mean_size": 2.4, "mean_absolute_difference_in_changes_between_members_as_percent_of_their_mean_size": 14.5}}}]}